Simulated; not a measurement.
{"step": "Si2H6* → 2 SiH3*", "covered_by": "(EtCp)*, 5 in the cell, or 3.4 a nm²", "abbreviations": {"EtCp": "ethylcyclopentadienyl, C7H9"}, "face": "CoSi₂(111)", "about": "Part of a network of reactions for the thermal atomic layer deposition of CoSi2 on itself. The slab was cut from the crystal at rev-vdW-DF2's lattice (a = 5.349 Å), and is 10.7 Å thick, with its lowest 50% of atoms held and Si outermost. In rev-vdW-DF2 it had the lowest surface energy of 18 endings of 9 low-index faces that aren't polar, each in its smallest cell, at chemical potentials midway between those of the film's equilibria with its two neighbouring solids. In rev-vdW-DF2's tests of this slab with Cl, CO and an adatom, a finer k-mesh than the energies' moved an energy of adsorption by up to 0.02 eV (1.6%), a wider cell (where the site was the same) by 0.01 eV (1.2%), and more held layers by 0.09 eV (7.5%), where the percentages are of those energies' mean size.", "method": "Plane-wave PAW DFT in our DFT code. rev-vdW-DF2 made the structures and vibrations, from starts that learned potentials proposed, and r²SCAN+rVV10, optB88-vdW and RPBE are single points on those structures. optB88-vdW is close kin to rev-vdW-DF2, so their agreement shows little. RPBE has no dispersion, so it binds large fragments too weakly, to the slab and to each other. A star marks what is adsorbed. Energies are electronic, with no zero-point energy unless they say so. PET-MAD ran with D3 dispersion. The slab is Co48Si96, with its lowest 72 atoms held, in a cell of 1.49 nm² by 30 Å, with a dipole correction. Its k-mesh is 2×2 shifted for structures and 3×3 shifted for energies, which are extrapolated from a Gaussian smearing of 0.2 eV. Each energy had a search for lower electronic states. rev-vdW-DF2's also tested for a magnet, and the other methods have spin only where it found one. In a bond or a structure the slab's atoms are marked (s) and the layer's (l), and z is from the slab's highest atom under the layer alone. Atoms count as bonded within 1.22 times the sum of their covalent radii plus 0.1 Å, and hollows of different stacking aren't told apart. Wavenumbers are with the slab held still, so by the reduced mass the stretch of a bond to one of its atoms is too low, by up to about half where that atom is much the lighter. The layer is held still too, so the stretch of a heavy atom's bond to one of its light atoms can be several times too low. The layer's copies are spectators, and whatever the equation names is added to them. Every structure has that same count, which stay whole on the slab but are arranged anew, and its energy is taken against the layer alone, as its own search arranged it, which needn't be the lowest way. What is added can squeeze the spectators into the rest of a small cell, which can cost more than on a wide face at this coverage. Only a metal atom that is added, bare or in a complex, may bond to spectators, and not if one of its ligands is their like. Any other bond to one counts as another species, and so as another step. Whether such a layer would form, or last at a process's temperature, isn't tested here. Each reactant and product is at its lowest found, in a cell of its own with the whole layer. But Si2H6* was sought by landing the free molecule, so a lower form may lie behind a barrier. A path may pass through such a form, and the values still count from the given one.", "the_layer_alone_in_rev-vdW-DF2": {"copies_by_their_bonds": {"C to 1 Co and 1 Si (×2); C to 1 Si": 1, "C to 1 Co and 1 Si; C to 1 Si (×2)": 1, "C to 1 Co; C to 1 Co and 1 Si; C to 1 Si": 1, "C to 1 Co; C to 1 Si (×2)": 1, "C to 1 Si": 1}}, "search": "The learned potential PET-MAD began 36 scans and 80 guesses with the bonds half made, tried tops in 128 further arrangements of the spectators, and refined the lowest. DFT tried 1 of its lowest paths, and a lower one may exist. Moves between sites, of the spectators too, are taken to be faster than the step.", "known_errors": ["Against 15 barriers of small molecules on Ru, Rh, Ir and NiAl, derived from measurements (three are those of functionals that match molecular beams, one of them RPBE), the mean absolute error was 0.41 eV (46% of the mean size) in rev-vdW-DF2, 0.50 (55%) in r²SCAN+rVV10, 0.35 (39%) in optB88-vdW and 0.16 (18%) in RPBE. On average rev-vdW-DF2 put the 7 from the gas 0.56 eV (77%) too low, the 5 splittings on the surface 0.29 eV (31%) too low and the 3 recombinations 0.28 eV (22%) too high. In rev-vdW-DF2, 29 differences between them of over 0.2 eV (0.87 on average) were 58% off, and 86% had the right sign. So rev-vdW-DF2 missed our pass mark (0.2 eV and 25%, with differences under 50% off and 85% right in sign). RPBE met it. Trends between faces are barely tested. No measured case had a halogen, a precursor or a large ligand, or was on Mo or a silicide.", "That check is of clean faces. Among spectators only two values were checked, water's binding among O on Ru and CO's barrier to burning among O on Rh (with 0.44 of a layer, against the measured 0.5), and the mean absolute error was 0.18 eV (20% of the mean size) in rev-vdW-DF2, 0.33 (37%) in r²SCAN+rVV10, 0.18 (21%) in optB88-vdW and 0.27 (30%) in RPBE. These are too few for a pass.", "A lower arrangement may exist. A fragment that is no step's reactant has seldom had such a start.", "Of 161 random states and tops on covered faces, a search twice as long from another seed found one lower by over 0.1 eV for 29 (18%), by 1.12 eV at most, and only a higher one for 25. It found one for 1 of the 2 that had none.", "In 14 random cases with no spin in the narrower cells, VASP's r²SCAN+rVV10 gave the saddles' heights over their two ends within 0.008 eV of this program's on average (1.0% of their mean size), and 0.04 eV at worst."], "outcome": "The top is a saddle that was converged on DFT's forces, with a negative curvature along its mode. DFT relaxations from its two sides gave the structures before and after it. Those could stop at 0.05 eV/Å, so either may be a shelf and no true minimum. It's the highest point of a path of several stages, not all of which DFT followed.", "top_above_the_reactants_eV": {"covered": {"rev-vdW-DF2": 2.06, "r²SCAN+rVV10": 2.12, "optB88-vdW": 2.21, "RPBE": 3.16, "range": "1.10 eV, 46% of their mean size (0.15 eV without RPBE)"}, "clean": {"rev-vdW-DF2": 0.75, "r²SCAN+rVV10": 0.72, "optB88-vdW": 0.87, "RPBE": 0.98}}, "top_above_the_free_molecule_eV": {"covered": {"rev-vdW-DF2": 1.69, "r²SCAN+rVV10": 1.76, "optB88-vdW": 1.7, "RPBE": 3.42, "range": "1.73 eV, 81% of their mean size (0.07 eV without RPBE)", "signs": "agree"}, "clean": {"rev-vdW-DF2": 0.4, "r²SCAN+rVV10": 0.39, "optB88-vdW": 0.44, "RPBE": 1.17}}, "top_above_the_products_eV": {"covered": {"rev-vdW-DF2": 3.08, "r²SCAN+rVV10": 2.77, "optB88-vdW": 3.65, "RPBE": 5.47, "range": "2.70 eV, 72% of their mean size (0.88 eV without RPBE)"}, "clean": {"rev-vdW-DF2": 2.27, "r²SCAN+rVV10": 2.54, "optB88-vdW": 2.19, "RPBE": 2.21}}, "reaction_energy_eV": {"covered": {"rev-vdW-DF2": -1.02, "r²SCAN+rVV10": -0.65, "optB88-vdW": -1.44, "RPBE": -2.31, "range": "1.66 eV, 123% of their mean size (0.79 eV without RPBE)", "signs": "agree"}, "clean": {"rev-vdW-DF2": -1.53, "r²SCAN+rVV10": -1.82, "optB88-vdW": -1.32, "RPBE": -1.23}}, "rise_of_the_top_from_the_clean_face_eV": {"rev-vdW-DF2": 1.29, "r²SCAN+rVV10": 1.37, "optB88-vdW": 1.26, "RPBE": 2.25, "range": "0.99 eV, 64% of their mean size (0.11 eV without RPBE)", "signs": "agree"}, "rates": {"about": "By transition-state theory, at kT/h over the highest in free energy of the top and the two sides, with no tunnelling, diffusion or count of equivalent paths. Where two fragments meet, a constant is per site, and is to be multiplied by both coverages. The adsorbate's atoms vibrate harmonically on a rigid slab, with imaginary modes and those under 50 cm⁻¹ raised to that, which understates the entropy of what is loosely bound. They leave out the layer's own vibrations and the entropy of its arrangements.", "°C": [200, 300, 400], "forward": {"rev-vdW-DF2_zero_point_change_to_the_top_eV": 0.02, "rev-vdW-DF2_prefactor_over_the_top_at_300_°C_per_s": "2.2e+10", "log10_rate_constant_per_s": {"rev-vdW-DF2": [-11.7, -7.9, -5.2], "r²SCAN+rVV10": [-12.4, -8.5, -5.7], "optB88-vdW": [-13.3, -9.2, -6.3], "RPBE": [-23.4, -17.5, -13.4], "range": [11.7, 9.6, 8.2], "range_without_RPBE": [1.6, 1.3, 1.1]}}, "backward": {"rev-vdW-DF2_zero_point_change_to_the_top_eV": 0.01, "rev-vdW-DF2_prefactor_over_the_top_at_300_°C_per_s": "2.4e+12", "log10_rate_constant_per_s": {"rev-vdW-DF2": [-20.6, -14.9, -10.8], "r²SCAN+rVV10": [-17.3, -12.1, -8.5], "optB88-vdW": [-26.6, -19.8, -15.0], "RPBE": [-46.0, -35.8, -28.7], "range": [28.7, 23.7, 20.2], "range_without_RPBE": [9.3, 7.7, 6.5]}}, "from_the_gas": {"about": "Of an ideal gas that is trapped at every collision, and then either leaves or takes this step, on 15 sites a nm². It assumes a free way to where the path begins, which may be a ready hole in the layer, so the real chance may be orders of magnitude lower.", "collisions_per_site_and_s_at_10_Pa": [10000.0, 9300.0, 8600.0], "log10_chance_per_collision_if_the_way_in_is_free": {"rev-vdW-DF2": [-23.4, -20.1, -17.7], "r²SCAN+rVV10": [-24.1, -20.7, -18.2], "optB88-vdW": [-23.5, -20.1, -17.8], "RPBE": [-41.8, -35.3, -30.7], "range": [18.4, 15.2, 13.0], "range_without_RPBE": [0.7, 0.6, 0.5]}}}, "in_rev-vdW-DF2": {"apart": {"Si2H6*": "it lies clear of the slab", "SiH3*": "Si to 1 Co and 1 Si"}, "along_the_path": {"before": {"eV_against_the_top_on_the_structures_mesh": -2.03, "parting_Si1–Si5_Å": 2.35, "bonded": "it lies clear of the slab"}, "top": {"eV_against_the_top_on_the_structures_mesh": 0.0, "parting_Si1–Si5_Å": 2.57, "bonded": "Si to 1 Si (×2)"}, "after": {"eV_against_the_top_on_the_structures_mesh": -1.27, "parting_Si1–Si5_Å": 3.2, "bonded": "Si to 1 Si; Si to 1 Co and 3 Si"}}, "at_the_top": {"bonds_to_the_slab_Å": {"Si1–Si(s)": [2.65], "Si5–Si(s)": [2.76]}, "own_bonds_Å": {"Si1–H2": 1.48, "Si1–H3": 1.52, "Si1–H4": 1.51, "Si1–Si5": 2.57, "Si5–H6": 1.49, "Si5–H7": 1.52, "Si5–H8": 1.48}, "bader_charge_e": -0.07, "bader_charges_e": {"Si1": 1.89, "H2": -0.64, "H3": -0.64, "H4": -0.63, "Si5": 1.88, "H6": -0.64, "H7": -0.63, "H8": -0.66}, "work_function_eV": {"the_layer_alone": 3.71, "with_it": 3.82}, "wavenumbers_cm-1": "216i 100 126 146 173 245 315 388 484 498 539 616 811 822 860 877 952 973 1983 1996 2015 2143 2196 2227", "to_the_nearest_spectators_Å": ["H4–H(l) 2.14", "Si1–H(l) 2.22", "Si1–H(l) 2.92"], "structure_Å": "Si1 0.00 0.00 2.28; H2 -1.33 -0.57 2.62; H3 0.72 0.22 3.59; H4 0.88 -1.04 1.63; Si5 -0.43 2.54 2.31; H6 0.80 3.37 2.14; H7 -0.50 2.24 3.80; H8 -1.63 3.39 2.08; Si(s) -0.09 1.20 -0.08; H(l) 2.40 -2.36 2.37; H(l) 1.67 1.41 1.90; H(l) 0.72 -2.32 3.91"}}, "notes": ["Some of the clean face's values are from a cell of another width.", "In RPBE the reactant lies above the free molecule at this structure, so barriers and rates from that state mean little there."], "notes_on_the_results": {"doubts": ["SiH3*, with the layer, moves an atom of the slab by about 0.79 Å, so it doesn't simply lie on the face as that was cut."]}, "run_times": ["a search for a fragment's layers with the learned potential PET-MAD (272 atoms): 11,290 s on 16 vCPUs (AMD EPYC).", "anneals by molecular dynamics, and relaxations with a learned potential, and not DFT (224 atoms): 123 s on one shared H100.", "relaxations with a learned potential, and not DFT (224 atoms): 2 s on one shared H100.", "rev-vdW-DF2 relaxation of a slab in our DFT code, 4 runs (224 atoms): 333 to 843 s each on 16 vCPUs (AMD EPYC, Intel Xeon).", "rev-vdW-DF2 single point on a slab in our DFT code, with a search for lower electronic states, 3 runs (224 to 232 atoms): 294 to 592 s each on 32 vCPUs (AMD EPYC, Intel Xeon).", "a search for a fragment's poses with the learned potential PET-MAD (152 atoms): 424 s on 16 vCPUs (AMD EPYC).", "a search for a step's saddles with the learned potential PET-MAD, 2 runs (152 to 232 atoms): 3,496 to 17,709 s each on 16 vCPUs (AMD EPYC, Intel Xeon).", "a search for a fragment's poses among spectators with the learned potential PET-MAD (232 atoms): 1,972 s on 16 vCPUs (Intel Xeon).", "rev-vdW-DF2 search for a saddle and its ends in our DFT code, with the learned potential PET-MAD choosing the steps (232 atoms): 5,319 s on 16 vCPUs (AMD EPYC).", "r²SCAN+rVV10 single point on a slab in our DFT code, with a search for lower electronic states, 2 runs (224 to 232 atoms): 232 to 354 s each on 32 vCPUs (AMD EPYC).", "optB88-vdW single point on a slab in our DFT code, with a search for lower electronic states, 2 runs (224 to 232 atoms): 57 to 71 s each on 32 vCPUs (AMD EPYC).", "RPBE single point on a slab in our DFT code, with a search for lower electronic states, 2 runs (224 to 232 atoms): 40 to 54 s each on 32 vCPUs (AMD EPYC).", "rev-vdW-DF2 single point on a slab in our DFT code, with a search for lower electronic states (224 atoms): 77 s on 16 vCPUs (Intel Xeon).", "rev-vdW-DF2 force constants of an adsorbate by finite differences in our DFT code, 2 runs (232 atoms): 748 to 2,330 s each on 16 vCPUs (AMD EPYC, Intel Xeon)."]}